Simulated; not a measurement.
{"formula": "FeV2S4", "space_group": "C2/m", "property": "band gap", "method": {"name": "HSE06, without phonons or spin–orbit coupling", "program": "dft", "known_error": "In our tests on 44 magnetic insulators of 3d metals, HSE06 missed the measured gap, mostly an edge of absorption, by 0.7 eV on average, and was usually too wide."}, "notes": ["Whether the gap is direct is judged in the zone of the magnetic cell, which is twice as large as the crystal's primitive cell and folds its bands.", "HSE06 can open a false gap in a magnetic chalcogenide, pnictide or intermetallic compound of V, Cr, Fe, Co or Ni that is really a metal, or make a real gap far too wide: in one of our tests three times the measured one.", "The remaining notes are on the crystal's structure and ground state.", "r²SCAN can give a metal moments that are too large, or that the real one lacks, and can choose the wrong order."], "caution": "The crystal's structure or ground state is in some doubt; see the notes after the results.", "values": {"band_gap_eV": 1.16, "gap_type": "indirect", "least_direct_gap_eV": 1.19}, "structure": {"cell": {"a": 12.507, "b": 3.468, "c": 6.036, "beta": 117.24}, "sites": [["Fe", "2a", 0, 0, 0], ["V", "4i", 0.2561, 0, 0.2886], ["S", "4i", 0.1172, 0, 0.4513], ["S", "4i", 0.365, 0, 0.0255]], "relaxed_in": "r²SCAN", "starting_structure": "a calculated one from the Materials Project"}, "ground_state": {"method": "r²SCAN", "program": "dft", "energy_above_hull_meV_per_atom": 25, "band_gap_eV": 0.0, "magnetic_order": "antiferromagnetic"}, "notes_on_the_results": {"notes": ["The structure was relaxed as a metal's, since r²SCAN leaves it no gap.", "The remaining notes are on the crystal's structure and ground state.", "In its magnetic order, a distortion strains the crystal by up to 1.1% and shifts atoms by up to 0.04 Å, which is averaged out in the structure that is given.", "The ground state's bands, in r²SCAN, touch or overlap only slightly, and that functional can close a real gap."]}, "run_times": {"this_property": ["HSE06 single point with band energies (14 atoms, 4×4×4 k-mesh, bands at 6 k-points, spin-polarised): 8.8 min on 16 vCPUs (AMD EPYC)."]}}